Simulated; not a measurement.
{"formula": "KAgSeF6", "space_group": "P312", "property": "spin–orbit splittings at the band edges", "method": {"name": "r²SCAN with spin–orbit coupling", "program": "dft", "known_error": "In our tests on 11 semiconductors with no atom heavier than tellurium, r²SCAN's split-off energies were typically 5% under the measured ones (in Carrier and Wei, arXiv:cond-mat/0403409), while its gaps are usually too narrow, and its spin splittings have had only one test against measurement (Sakano et al., arXiv:1205.3005)."}, "notes": ["The bands, and so the gap, were made self-consistent with spin–orbit coupling, with no atom moved.", "The remaining notes are on the crystal's structure and ground state.", "r²SCAN puts Cu's and Ag's filled d levels too high, so such a compound's gap is typically 1 to 2 eV too narrow, and can close."], "structure": {"cell": {"a": 5.989, "c": 5.153}, "sites": [["K", "1a", 0, 0, 0], ["Ag", "1d", "1/3", "2/3", 0.5], ["Se", "1f", "2/3", "1/3", 0.5], ["F", "6l", 0.399, 0.0602, 0.7104]], "relaxed_in": "r²SCAN", "starting_structure": "a calculated one from the Alexandria database"}, "values": {"r²SCAN_gap_without_the_coupling_eV": 4.1, "r²SCAN_gap_with_the_coupling_eV": 3.96, "valence_top_at": "A", "conduction_bottom_at": "A", "valence_spin_splitting_meV": 0, "valence_spin_splitting_coefficient_α_eV_Å": "under 0.05", "conduction_spin_splitting_meV": 0, "conduction_spin_splitting_coefficient_α_eV_Å": 0.08}, "ground_state": {"method": "r²SCAN", "program": "dft", "energy_above_hull_meV_per_atom": 101, "magnetic_order": "none"}, "notes_on_the_results": {"notes": ["Without the coupling, neither edge is a threefold level that lies clear of the other bands, so no split-off energy is given.", "Spins at the valence edge: the band's two branches lie within 1 meV of each other. Near A they have no splitting that is linear in k, or one with a coefficient under 0.05 eV Å. The fit gives about 0.025, which is too small to be resolved here.", "Spins at the conduction edge: the band's two branches lie within 1 meV of each other. Near A they part by 2αk, with a linear coefficient α of 0.08 eV Å across [0 0 1] and next to nothing along it. The spins point towards the point or away from it, in a radial pattern, one way where k lies along [0 0 1] and the other way where it lies across that. Their component along any one axis makes up at most 49% of their squared length, with each direction of k weighted by its splitting squared. Rashba's pattern makes up 0% of the spins' squared length, with the same weights."]}, "run_times": {"this_property": ["r²SCAN+SOC single point with band energies (9 atoms, 80 k-points, with a search for the band edges over many further k-points): 17 s on 16 vCPUs (Intel Xeon)."]}}